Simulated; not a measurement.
{"formula": "LaSc2Cu9", "space_group": "P6_3/mmc", "property": "optical response and colour of a metal", "method": {"name": "r²SCAN", "program": "dft", "known_error": "In our tests on 21 metals, its reflectance near 633 nm missed the measured one by 4 percentage points in the median, but by 19 to 28 in copper, TiN and AuAl₂, and in an earlier test by 38 in VN."}, "notes": ["The spectrum is that of independent particles, without local fields or spin–orbit coupling. The free electrons' damping isn't calculated, but taken as 0.1 eV. The transitions between bands are smeared by 0.1 eV, and their lifetimes, which would smooth peaks and dips, are left out.", "A reflectance is a flat surface's at normal incidence, and the colour is that of its mirror reflection in daylight. They and ε are means over polarisations. The film is free-standing and has that mean ε, and the sunlight is AM1.5G. The sphere is far smaller than the wavelength, and a value for a range is a mean over photon energy. The dip is the lowest clear local minimum from 390 to 750 nm, and its place is only rough.", "r²SCAN puts the filled d bands of Cu too high, so any transitions from them begin too low, in a true metal by some tenths of an eV. r²SCAN misplaces the f levels of La, so the transitions from or to them are unreliable.", "The lowest plasmon is taken as the first energy at which ε₁ rises through zero with an ε₂ under 2, or under 5 if that zero is sharp. The strongest peak of energy loss can lie far higher. Over 8 eV ε₁ often grazes zero, so the plasmon can be many eV wide, and another zero could have counted. Its energy hasn't been tested against measurement."], "structure": {"cell": {"a": 5.083, "c": 16.222}, "sites": [["La", "2c", "1/3", "2/3", 0.25], ["Sc", "4f", "1/3", "2/3", 0.0307], ["Cu", "2a", 0, 0, 0], ["Cu", "2b", 0, 0, 0.25], ["Cu", "2d", "1/3", "2/3", 0.75], ["Cu", "12k", 0.1681, 0.3362, 0.6218]], "relaxed_in": "r²SCAN", "starting_structure": "a calculated one from the Alexandria database"}, "values": {"unscreened_plasma_energy_of_free_electrons_eV": 3.69, "least_unscreened_plasma_energy_over_polarisations_eV": 3.45, "polarisation_of_plasmon_and_onset": "none, as they are those of the mean ε", "lowest_plasmon_eV": 12.28, "interband_onset_eV": null, "reflectance_percent": {"450 nm": 43, "550 nm": 55, "633 nm": 65, "650 nm": 67}, "permittivity_at_633_nm": {"ε1": -9.6, "ε2": 12}, "dip_in_reflectance": {"wavelength_nm": 450, "reflectance_percent": 43}, "interband_ε2": {"0.5 eV": 111, "0.75 eV": 69, "1 eV": 42, "1.25 eV": 26, "1.5 eV": 20, "2 eV": 11, "3 eV": 11, "5 eV": 6.6}, "plasmonic_quality_−ε1/ε2_at_633_nm": 0.83, "colour_CIELAB": {"L*": 80, "a*": 4, "b*": 13, "C*": 13}, "sunlight_absorbed_by_an_opaque_piece_percent": 33, "daylight_through_a_10_nm_film_percent": 39, "width_of_hyperbolic_range_eV": 0.0, "absorption_of_a_small_sphere_in_water_um2_per_um3": {"400 to 700 nm": 23, "700 to 1350 nm": 4.2}, "mean_interband_ε2_from_800_to_2500_nm": 49}, "ground_state": {"method": "r²SCAN", "program": "dft", "energy_above_hull_meV_per_atom": 33, "magnetic_order": "none"}, "notes_on_the_results": {"notes": ["The free electrons' plasma energy is 3.69 eV (3.8 across c and 3.5 along c). With the transitions between bands, the lowest plasmon lies at 12.28 eV, where the mean ε₁ rises through zero and ε₂, with the free electrons' part, is 1.1.", "Up to 8 eV, the mean ε₂ of the transitions between bands has a local peak of 11 at 3.1 eV. It is already over 1 at 0.3 eV, the lowest energy that is looked at, so no onset is given. A clear window, in which it stays under 1 just above the plasmon, is looked for only where the plasmon lies under 5 eV.", "At 633 nm, depending on the polarisation, it reflects 63% across c and 70% along c, a contrast of 7 points.", "The absorption of a small sphere of it in water has no strong, clear peak between 0.5 and 5 eV, but rises to 74 μm² per μm³ by 5 eV. The sphere's plasmon needs ε₁ near −3.5 and a small ε₂.", "From 2.65 eV to 3.08 eV, ε₁ is negative for one polarisation and positive for another. But to count as hyperbolic it has to be larger in size than ε₂ in both, and no such range is 0.05 eV wide. Within that stretch it comes nearest at 2.84 eV, where ε is 1.2 + 11i across c and −2.5 + 9.4i along c."]}, "run_times": {"this_property": ["r²SCAN single point with independent-particle optics (24 atoms, 243 k-points, 365 bands, k·p interpolation between the k-points): 3.6 min on 16 vCPUs (Intel Xeon)."]}}